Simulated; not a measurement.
{"formula": "ScMg4Pt5", "space_group": "P4/mmm", "property": "relaxed structure and formation energy", "method": {"name": "r²SCAN", "program": "our DFT code", "known_error": "On alloys and other crystals with few anions or none in our tests, it missed measured formation enthalpies by 0.05 eV per atom and volumes by 1.5% on average. Its competing phases and elements may have used any of our builds. Put on one zero, their energies agreed within 0.13 meV per atom in nine of ten, but about one magnetic run in fifty ended in another state."}, "notes": ["A learned potential took the relaxation's first steps, and DFT finished it. No distortion of lower symmetry was looked for, except any that an order of spins or orbitals brings, so the crystal may be unstable against one.", "The values with spin–orbit coupling rest on a further run, with no atom moved. All the others leave it out. In our tests on six compounds, our DFT code and VASP differed by 0.01 eV per atom on average in the coupling's effect on the formation energy.", "The hull is built from a list of measured and predicted phases of these elements, in the same method. Most of those were relaxed by a learned potential and then loosely by DFT, which in a few left the potential's cell as it was.", "In our tests the cohesive energies of 22 transition metals missed by 0.4 eV per atom on average, and a compound carries its elements' errors in proportion.", "The states at the Fermi level are averaged over about 0.1 eV.", "A label such as Mg1 counts that element's sites, in the structure's order.", "The formation energy is relative to hcp Sc (ferromagnetic in r²SCAN, unlike the real metal; the moments lower that metal by about 40 meV per Sc atom), hcp Mg and fcc Pt.", "Our list of phases has no other structure of this formula, so none was compared."], "caution": "Some of these results are doubtful; see the notes after them.", "values": {"formation_energy_eV_per_atom": -0.988, "energy_above_hull_meV_per_atom": 15, "cohesive_energy_eV_per_atom": 4.92, "band_gap_eV": 0.0, "states_at_fermi_level_per_eV_per_atom": 0.27, "unenhanced_sommerfeld_coefficient_mJ_per_K2_per_mol_of_atoms": 0.63, "density_g_per_cm3": 11.62, "volume_Å3_per_atom": 15.97, "magnetic_order": "none", "formation_energy_with_spin_orbit_eV_per_atom": -0.949, "band_gap_with_spin_orbit_eV": 0.0, "states_at_fermi_level_with_spin_orbit_per_eV_per_atom": 0.26, "dimensions_of_bonding": 3, "is_polar": false, "nearest_neighbours_Å": {"Mg–Pt": 2.72, "Sc–Pt": 2.78}, "neighbours": {"Sc": "8 Pt at 2.78 Å, 2 Mg at 3.08 Å and 4 Sc at 3.27 Å", "Mg1": "8 Pt (4 at 2.72 and 4 at 2.78 Å), 1 Mg at 2.92 Å and 1 Sc at 3.08 Å", "Mg2": "8 Pt (4 at 2.74 and 4 at 2.75 Å) and 2 Mg at 2.92 and 2.93 Å", "Pt1": "8 Mg at 2.74 Å and 2 Pt at 2.96 Å", "Pt2": "4 Sc at 2.78 Å, 4 Mg at 2.78 Å and 6 Pt (1 at 2.97, 1 at 3.08 and 4 at 3.27 Å)", "Pt3": "8 Mg (4 at 2.72 and 4 at 2.75 Å) and 2 Pt at 2.96 and 2.97 Å"}, "lowest_mixture_of_other_formulas": [{"formula": "ScMg5Pt6", "space_group": "Cmmm", "share_of_atoms": 0.9, "formation_energy_eV_per_atom": -0.988, "structure_is_from": "Alexandria"}, {"formula": "ScMgPt2", "space_group": "P4/mmm", "share_of_atoms": 0.1, "formation_energy_eV_per_atom": -1.14, "structure_is_from": "OQMD"}], "energy_above_that_mixture_meV_per_atom": 15}, "structure": {"cell": {"a": 3.269, "c": 14.944}, "sites": [["Sc", "1a", 0, 0, 0], ["Mg", "2g", 0, 0, 0.2064], ["Mg", "2g", 0, 0, 0.4018], ["Pt", "1d", 0.5, 0.5, 0.5], ["Pt", "2h", 0.5, 0.5, 0.1031], ["Pt", "2h", 0.5, 0.5, 0.3021]], "relaxed_in": "r²SCAN", "before_relaxation": {"source": "a calculated one from the Alexandria database", "space_group": "P4/mmm", "cell": {"a": 3.298, "c": 15.017}, "sites": [["Sc", "1a", 0, 0, 0], ["Mg", "2g", 0, 0, 0.2063], ["Mg", "2g", 0, 0, 0.4022], ["Pt", "1d", 0.5, 0.5, 0.5], ["Pt", "2h", 0.5, 0.5, 0.1026], ["Pt", "2h", 0.5, 0.5, 0.3021]]}}, "notes_on_the_results": {"notes": ["In a separate calculation of its elastic constants at 0 K, a strain lowered the structure's energy, so it came out mechanically unstable. These values are for it undistorted.", "The relaxed crystal is itself among the listed phases, one from Alexandria.", "No lower state came from starting with parallel spins."]}, "run_times": {"relaxation_and_ground_state": ["The learned potential PET-MAD, first guess at the structure, which DFT may not use (10 atoms): 17 s on 4 vCPUs (AMD EPYC).", "Our DFT code, r²SCAN single point, 5 runs (10 atoms): from 5 s (50 k-points, spin-polarised) to 22 s (256 k-points, spin-polarised, light settings) on 4 vCPUs (AMD EPYC), summing to 69 s.", "Our DFT code, r²SCAN relaxation (10 atoms, 256 k-points, 4 steps): 7 s on 16 vCPUs (AMD EPYC).", "Our DFT code, r²SCAN single point with band energies (10 atoms, 288 k-points, bands at 141 k-points): 7 s on 16 vCPUs (AMD EPYC).", "Our DFT code, r²SCAN single point with density of states (10 atoms, 162 k-points, 1,296-point k-mesh for the density of states): 9 s on 4 vCPUs (AMD EPYC).", "Our DFT code, r²SCAN+SOC single point with density of states (10 atoms, 162 k-points, 1,296-point k-mesh for the density of states): 26 s on 16 vCPUs (AMD EPYC).", "Together these used 17 vCPU-minutes."]}}